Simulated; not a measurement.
{"formula": "CsNd2CuSe4", "space_group": "Cmcm", "property": "refractive index and optical absorption", "method": {"name": "r²SCAN+rVV10 by independent particles, moved to HSE06's gap, without excitons, local fields, phonons or spin–orbit coupling", "program": "our DFT code"}, "notes": ["The 4f electrons of Nd are held in the core, so every transition from or to them is missing, and the real crystal can absorb light below these onsets.", "The onsets share the error of HSE06's gap. In our tests on 80 compounds of Cu or Ag, HSE06 missed the measured gap by 0.35 eV on average, and was usually too narrow.", "Coordinates of k are in the reciprocal axes of the conventional cell.", "The remaining notes are on the crystal's structure and ground state.", "Nd is calculated as trivalent, with its 4f electrons held in the core, so their moment and levels are left out. Its PAW file is pslibrary's, regenerated with an added f projector that was set by agreement with VASP.", "r²SCAN+rVV10 puts Cu's and Ag's filled d levels too high, so such a compound's gap is typically 0.6 to 1.1 eV too narrow, and can close."], "caution": "Some of these results are doubtful; see the notes after them.", "structure": {"cell": {"a": 4.233, "b": 14.82, "c": 14.625}, "sites": [["Cs", "4c", 0, 0.1054, 0.25], ["Nd", "8f", 0, 0.3653, 0.061], ["Cu", "4c", 0, 0.8346, 0.25], ["Se", "4a", 0, 0, 0], ["Se", "4c", 0, 0.4218, 0.25], ["Se", "8f", 0, 0.2603, 0.6118]], "relaxed_in": "r²SCAN+rVV10", "starting_structure": "a calculated one from the Materials Project"}, "values": {"refractive_index_at_long_wavelengths": 2.53, "electronic_permittivity": 6.41, "refractive_index_at_589_nm": 2.75, "refractive_index_at_589_nm_by_polarisation": {"along a": 2.76, "along b": 2.62, "along c": 2.86}, "birefringence_at_long_wavelengths": 0.134, "birefringence_at_589_nm": 0.243, "abbe_number": null, "onset_of_direct_absorption_at_1_per_μm_eV": 2.79, "onset_above_band_gap_eV": 1.21, "onset_of_direct_absorption_at_10_per_μm_eV": 3.1, "direct_absorption_at_589_nm_per_μm": 0.98, "efficiency_of_an_ideal_solar_cell_0.5_μm_thick_by_direct_absorption_percent": 14.5}, "ground_state": {"method": "r²SCAN+rVV10", "program": "our DFT code", "energy_above_hull_meV_per_atom": 0, "magnetic_order_without_4f_moments": "none"}, "notes_on_the_results": {"notes": ["Every transition is moved up by 0.62 eV, which makes the least direct gap 1.68 eV, as in HSE06. The band gap in HSE06 is 1.59 eV, and without phonons nothing is absorbed between the two.", "The transition across r²SCAN+rVV10's least direct gap, at a point near k = (0, 1, 0.22), is weak: its Kane energy 2|p|²/m is 0.02 eV, as a mean over polarisations (0.00 along a, 0.05 along b and 0.01 along c). That is summed over the 2 transitions within about 0.03 eV of the lowest. The first transition at that point whose mean Kane energy is 1 eV or more lies 1.37 eV higher.", "Direct absorption that is under 1 per μm, but can still matter in a thick piece, begins at the least direct gap of 1.68 eV.", "Some polarisation reaches 1 per μm at 1.76 eV, but from 2.27 to 2.75 eV none does, and only at 2.92 eV do they all. By axis, it is first reached at 1.92 eV along a, 1.76 eV along b and 2.92 eV along c. In between, the strongest absorption falls back to 0.56 per μm, at 2.64 eV.", "Up to 9 eV, the mean ε₂, smoothed, has peaks of 0.24 at 2.1 eV, 8.7 at 3.6 eV, 7.0 at 5.9 eV and 7.1 at 7.5 eV.", "Light of 589 nm lies above the direct gap, so the index there is the real part of a complex one, which we haven't tested and which can change fast with the wavelength. The mean index rises by 0.1995 from 656 to 486 nm, for an Abbe number of 8.8, which doesn't count, since the crystal absorbs at or near those wavelengths.", "Sunlight (AM1.5G) offers 26.0 mA/cm² above the band gap of 1.59 eV, of which a film 500 nm thick on a mirror, with no reflection at its front, absorbs 12.5 by direct transitions. With only the radiative loss of a perfect absorber with that gap, a film's efficiency would be 14.5%.", "A weaker band lies below the main absorption, and the onset at 1 per μm may be either's."], "on_the_method": {"known_error": "We have no test with 4f electrons held in the core, and in our tests on 54 other crystals with direct gaps over 1.2 eV, it missed the refractive index measured below the gap by 3% on average."}}, "run_times": {"this_property": ["Our DFT code, HSE06 single point with band energies (16 atoms, 40 k-points, bands at 3 k-points): 4.7 min on 32 vCPUs (AMD EPYC).", "Our DFT code, r²SCAN+rVV10 single point with independent-particle optics (16 atoms, 80 k-points, 102 empty bands): 28 min on 4 vCPUs (AMD EPYC).", "Our DFT code, r²SCAN+rVV10 single point with independent-particle optics (16 atoms, 80 k-points, 1 k-point for the optics, 46 empty bands): 27 s on 16 vCPUs (AMD EPYC).", "Together these used 4.5 vCPU-hours."]}}